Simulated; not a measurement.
{"formula": "Y2Zn2Al", "space_group": "Immm", "property": "optical response and colour of a metal", "method": {"name": "r²SCAN", "program": "dft", "known_error": "In our tests on 21 metals, its reflectance near 633 nm missed the measured one by 4 percentage points in the median, but by 19 to 28 in copper, TiN and AuAl₂, and in an earlier test by 38 in VN."}, "notes": ["The spectrum is that of independent particles, without local fields or spin–orbit coupling. The free electrons' damping isn't calculated, but taken as 0.1 eV. The transitions between bands are smeared by 0.1 eV, and their lifetimes, which would smooth peaks and dips, are left out.", "A reflectance is a flat surface's at normal incidence, and the colour is that of its mirror reflection in daylight. They and ε are means over polarisations. The film is free-standing and has that mean ε, and the sunlight is AM1.5G. The sphere is far smaller than the wavelength, and a value for a range is a mean over photon energy.", "The lowest plasmon is taken as the first energy at which ε₁ rises through zero with an ε₂ under 2, or under 5 if that zero is sharp. The strongest peak of energy loss can lie far higher. Over 8 eV ε₁ often grazes zero, so the plasmon can be many eV wide, and another zero could have counted. Its energy hasn't been tested against measurement."], "values": {"unscreened_plasma_energy_of_free_electrons_eV": 4.06, "least_unscreened_plasma_energy_over_polarisations_eV": 2.87, "polarisation_of_plasmon_and_onset": "along a", "lowest_plasmon_eV": 13.22, "interband_onset_eV": null, "reflectance_percent": {"450 nm": 47, "550 nm": 56, "633 nm": 61, "650 nm": 61}, "permittivity_at_633_nm": {"ε1": -7.9, "ε2": 15}, "interband_ε2": {"0.5 eV": 48, "0.75 eV": 48, "1 eV": 39, "1.25 eV": 27, "1.5 eV": 25, "2 eV": 15, "3 eV": 7.8, "5 eV": 7.5}, "plasmonic_quality_−ε1/ε2_at_633_nm": 0.51, "colour_CIELAB": {"L*": 80, "a*": 1, "b*": 9, "C*": 9}, "sunlight_absorbed_by_an_opaque_piece_percent": 39, "daylight_through_a_10_nm_film_percent": 34, "width_of_hyperbolic_range_eV": 0.0, "absorption_of_a_small_sphere_in_water_um2_per_um3": {"400 to 700 nm": 24, "700 to 1350 nm": 5.2}, "mean_interband_ε2_from_800_to_2500_nm": 37}, "structure": {"cell": {"a": 4.251, "b": 5.531, "c": 9.102}, "sites": [["Y", "4i", 0, 0, 0.2949], ["Zn", "4g", 0, 0.2714, 0], ["Al", "2b", 0, 0.5, 0.5]], "relaxed_in": "r²SCAN", "starting_structure": "a calculated one from the Alexandria database"}, "ground_state": {"method": "r²SCAN", "program": "dft", "energy_above_hull_meV_per_atom": 34, "magnetic_order": "none"}, "notes_on_the_results": {"notes": ["The free electrons' plasma energy is 4.06 eV (4.8 along a, 4.3 along b and 2.9 along c). The plasmon is given for light polarised along a, where the crystal conducts best. That polarisation's ε₁ first rises through zero at 2.76 eV, but with an ε₂ of 6.9 that is too damped to count as a plasmon. The lowest zero that is sharp, or has little loss, is the plasmon at 13.22 eV.", "Up to 8 eV, the mean ε₂ of the transitions between bands has a local peak of 10 at 4.4 eV. For light polarised along a, the ε₂ of the transitions between bands is already over 1 at 0.3 eV, the lowest energy that is looked at, so no onset is given. A clear window, in which it stays under 1 just above the plasmon, is looked for only where the plasmon lies under 5 eV.", "At 633 nm, by axis, ε is −4.3 + 14i along a, −13 + 19i along b and −6.4 + 12i along c. Depending on the polarisation, it reflects 55% along a, 68% along b and 59% along c, a contrast of 13 points.", "The absorption of a small sphere of it in water has no strong, clear peak between 0.5 and 5 eV, but rises to 69 μm² per μm³ by 5 eV. The sphere's plasmon needs ε₁ near −3.5 and a small ε₂.", "From 2.33 eV to 4.44 eV, ε₁ is negative for one polarisation and positive for another, and that is the widest of several such stretches. But to count as hyperbolic it has to be larger in size than ε₂ in both, and no such range is 0.05 eV wide. Within that stretch it comes nearest at 3.14 eV, where ε is 3.0 + 6.2i along a, −3.2 + 6.9i along b and −0.07 + 9.6i along c."]}, "run_times": {"this_property": ["r²SCAN single point with independent-particle optics (5 atoms, 600 k-points, 67 bands, k·p interpolation between the k-points): 71 s on 4 vCPUs (Intel Xeon)."]}}